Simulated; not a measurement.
{"formula": "Pt3Ge", "space_group": "C2/m", "property": "surface energy and work function", "of": {"face": "(0 0 1)", "termination": "half a plane of Pt, with Pt at 0.46 Å beneath it as cut"}, "method": {"name": "r²SCAN on a slab", "program": "dft"}, "notes": ["The cut leaves half of one plane on each side, and a face that ends in a whole plane can have very different values.", "The cut breaks 38.7 Pt–Pt (2.79 to 2.88 Å) and 19.3 Pt–Ge (2.54 to 3.06 Å) bonds per nm², for the two new faces together.", "The slab is bare and stoichiometric. A learned potential (PET-OMat) chose its cut and starting positions, from which r²SCAN relaxed it.", "The values leave out spin–orbit coupling."], "caution": "Some of these results are doubtful; see the notes after them.", "structure": {"cell": {"a": 7.864, "b": 7.893, "c": 5.478, "beta": 133.67}, "sites": [["Pt", "4g", 0, 0.1946, 0], ["Pt", "4h", 0, 0.2675, 0.5], ["Pt", "4i", 0.2789, 0, 0.6147], ["Ge", "4i", 0.2775, 0, 0.0572]], "relaxed_in": "r²SCAN", "starting_structure": "a calculated one from the Alexandria database", "slab": {"atoms": 48, "thickness_A": 11.9, "surface_cell": {"a": 7.89, "b": 7.86, "gamma": 90.0}}}, "values": {"surface_energy_J_per_m2": null, "work_function_eV": null}, "ground_state": {"method": "r²SCAN", "program": "dft", "energy_above_hull_meV_per_atom": 3, "magnetic_order": "none"}, "notes_on_the_results": {"notes": ["More than 3.5 Å below the face, neighbouring atoms move 0.8 Å against each other as the slab relaxes, so it may no longer be a piece of this crystal. So its figures are unreliable, and none is given as a value.", "The remaining notes are on the crystal's structure and ground state.", "Spin–orbit coupling takes the ground state's density of states at the Fermi level from 0.18 to 0.13 per eV per atom."], "on_the_method": {"known_error": "None applies, since it gives no value."}}, "run_times": {"this_property": ["The learned potential PET-OMat, first guess at the structure, which DFT may not use (8 atoms): 9 s on 4 vCPUs (AMD EPYC).", "The learned potential PET-OMat, screening and relaxations of candidate slabs, 3 runs (at most 112 atoms): from 35 s (1 face) to 3.1 min (12 faces) on 16 vCPUs, summing to 4.8 min.", "r²SCAN relaxation in a fixed cell, 7 runs (cell with vacuum): from 38 s (24 atoms, 49 k-points, 5 steps) to 3.4 min (48 atoms, 25 k-points, 15 steps) on 16 vCPUs (AMD EPYC), summing to 8.7 min.", "r²SCAN single point, 10 runs: from 24 s (8 atoms, 1,500 k-points) to 78 s (48 atoms, 49 k-points, cell with vacuum) on 16 vCPUs, summing to 8.1 min.", "Together these used 5.8 vCPU-hours.", "These runs were for 7 cuts of its faces together."]}}